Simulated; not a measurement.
{"formula": "BaPtCuBi2", "space_group": "P2_1/m", "property": "optical response and colour of a metal", "method": {"name": "r²SCAN+rVV10", "program": "dft", "known_error": "In our tests on 21 metals, its reflectance near 633 nm missed the measured one by 4 percentage points in the median, but by 19 to 28 in copper, TiN and AuAl₂, and in an earlier test by 38 in VN."}, "notes": ["The spectrum is that of independent particles, without local fields or spin–orbit coupling. The free electrons' damping isn't calculated, but taken as 0.1 eV. The transitions between bands are smeared by 0.1 eV, and their lifetimes, which would smooth peaks and dips, are left out.", "A reflectance is a flat surface's at normal incidence, and the colour is that of its mirror reflection in daylight. They and ε are means over polarisations. The film is free-standing and has that mean ε, and the sunlight is AM1.5G. The sphere is far smaller than the wavelength, and a value for a range is a mean over photon energy. The dip is the lowest clear local minimum from 390 to 750 nm, and its place is only rough.", "r²SCAN+rVV10 puts the filled d bands of Cu too high, so any transitions from them begin too low, in a true metal by some tenths of an eV.", "The lowest plasmon is taken as the first energy at which ε₁ rises through zero with an ε₂ under 2, or under 5 if that zero is sharp. The strongest peak of energy loss can lie far higher. Over 8 eV ε₁ often grazes zero, so the plasmon can be many eV wide, and another zero could have counted. Its energy hasn't been tested against measurement."], "structure": {"cell": {"a": 4.864, "b": 4.772, "c": 11.034, "beta": 91.35}, "sites": [["Ba", "2e", 0.2354, 0.25, 0.243], ["Pt", "2e", 0.2516, 0.25, 0.6282], ["Cu", "2e", 0.8146, 0.25, 0.9993], ["Bi", "2e", 0.295, 0.25, 0.8789], ["Bi", "2e", 0.7475, 0.25, 0.5016]], "relaxed_in": "r²SCAN+rVV10", "starting_structure": "a calculated one from the Open Quantum Materials Database"}, "values": {"unscreened_plasma_energy_of_free_electrons_eV": 3.61, "least_unscreened_plasma_energy_over_polarisations_eV": 2.63, "polarisation_of_plasmon_and_onset": "in the direction in which the crystal conducts best", "lowest_plasmon_eV": 11.52, "interband_onset_eV": null, "reflectance_percent": {"450 nm": 44, "550 nm": 43, "633 nm": 41, "650 nm": 41}, "permittivity_at_633_nm": {"ε1": 3.4, "ε2": 12}, "dip_in_reflectance": {"wavelength_nm": 650, "reflectance_percent": 41}, "interband_ε2": {"0.5 eV": 47, "0.75 eV": 36, "1 eV": 23, "1.25 eV": 18, "1.5 eV": 16, "2 eV": 12, "3 eV": 13, "5 eV": 8.2}, "colour_CIELAB": {"L*": 71, "a*": -1, "b*": -1, "C*": 1}, "sunlight_absorbed_by_an_opaque_piece_percent": 48, "daylight_through_a_10_nm_film_percent": 34, "width_of_hyperbolic_range_eV": 0.0, "absorption_of_a_small_sphere_in_water_um2_per_um3": {"400 to 700 nm": 16, "700 to 1350 nm": 8.2}, "mean_interband_ε2_from_800_to_2500_nm": 27}, "ground_state": {"method": "r²SCAN+rVV10", "program": "dft", "energy_above_hull_meV_per_atom": 50, "magnetic_order": "none"}, "notes_on_the_results": {"notes": ["The free electrons' plasma energy is 3.61 eV (4.2 along b, 3.8 along a and 2.6 along c). The plasmon is given for light polarised in the direction in which the crystal conducts best. That polarisation's ε₁ first rises through zero at 1.89 eV, but with an ε₂ of 9.9 that is too damped to count as a plasmon. The lowest zero that is sharp, or has little loss, is the plasmon at 11.52 eV.", "For light polarised in the direction in which the crystal conducts best, the ε₂ of the transitions between bands is already over 1 at 0.3 eV, the lowest energy that is looked at, so no onset is given. A clear window, in which it stays under 1 just above the plasmon, is looked for only where the plasmon lies under 5 eV.", "At 633 nm, depending on the polarisation, the reflectance runs from 38 to 46%, a contrast of 8 points.", "The absorption of a small sphere of it in water has no strong, clear peak between 0.5 and 5 eV, but rises to 57 μm² per μm³ by 5 eV. The sphere's plasmon needs ε₁ near −3.5 and a small ε₂.", "From 3.16 eV to 4.15 eV, ε₁ is negative for one polarisation and positive for another, and that is the widest of several such stretches. But to count as hyperbolic it has to be larger in size than ε₂ in both, and no such range is 0.05 eV wide. Within that stretch it comes nearest at 3.45 eV, where ε is −1.4 + 11i at 15° from a and 1.3 + 10i at 17° from c."]}, "run_times": {"this_property": ["r²SCAN+rVV10 single point with independent-particle optics (10 atoms, 252 k-points, 126-point k-mesh for the optics, 169 bands, k·p interpolation between the k-points): 41 s on 16 vCPUs (AMD EPYC)."]}}